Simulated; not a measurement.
{"formula": "PtZnGa", "space_group": "P4_2/mmc", "property": "relaxed structure and formation energy", "method": {"name": "r²SCAN", "program": "our DFT code", "known_error": "On alloys and other crystals with few anions or none in our tests, it missed measured formation enthalpies by 0.05 eV per atom and volumes by 1.5% on average. Its competing phases and elements may have used any of our builds. Put on one zero, their energies agreed within 0.13 meV per atom in nine of ten, but about one magnetic run in fifty ended in another state."}, "notes": ["A learned potential took the relaxation's first steps, and DFT finished it. No distortion of lower symmetry was looked for, except any that an order of spins or orbitals brings, so the crystal may be unstable against one.", "The values with spin–orbit coupling rest on a further run, with no atom moved. All the others leave it out. In our tests on six compounds, our DFT code and VASP differed by 0.01 eV per atom on average in the coupling's effect on the formation energy.", "The hull is built from a list of measured and predicted phases of these elements, in the same method. Most of those were relaxed by a learned potential and then loosely by DFT, which in a few left the potential's cell as it was.", "In our tests the cohesive energies of 22 transition metals missed by 0.4 eV per atom on average, and a compound carries its elements' errors in proportion.", "The states at the Fermi level are averaged over about 0.1 eV.", "The formation energy is relative to fcc Pt, hcp Zn and α-Ga.", "Our list of phases has no other structure of this formula, so none was compared."], "values": {"formation_energy_eV_per_atom": -0.539, "energy_above_hull_meV_per_atom": 32, "cohesive_energy_eV_per_atom": 3.87, "band_gap_eV": 0.0, "states_at_fermi_level_per_eV_per_atom": 0.37, "unenhanced_sommerfeld_coefficient_mJ_per_K2_per_mol_of_atoms": 0.86, "density_g_per_cm3": 10.6, "volume_Å3_per_atom": 17.25, "magnetic_order": "none", "formation_energy_with_spin_orbit_eV_per_atom": -0.519, "band_gap_with_spin_orbit_eV": 0.0, "states_at_fermi_level_with_spin_orbit_per_eV_per_atom": 0.37, "dimensions_of_bonding": 3, "is_polar": false, "nearest_neighbours_Å": {"Pt–Ga": 2.56, "Pt–Zn": 2.56}, "neighbours": {"Pt": "4 Zn at 2.56 Å and 4 Ga at 2.56 Å", "Zn": "4 Pt at 2.56 Å, 4 Ga at 2.93 Å and 2 Zn at 3.01 Å", "Ga": "4 Pt at 2.56 Å, 4 Zn at 2.93 Å and 2 Ga at 3.01 Å"}, "lowest_mixture_of_other_formulas": [{"formula": "PtGa2", "space_group": "Fm-3m", "share_of_atoms": 0.5, "formation_energy_eV_per_atom": -0.63, "structure_is_from": "the Materials Project"}, {"formula": "PtZn2", "space_group": "Cmcm", "share_of_atoms": 0.5, "formation_energy_eV_per_atom": -0.512, "structure_is_from": "Alexandria"}], "energy_above_that_mixture_meV_per_atom": 32}, "structure": {"cell": {"a": 4.145, "c": 6.023}, "sites": [["Pt", "2c", 0, 0.5, 0], ["Zn", "2e", 0, 0, 0.25], ["Ga", "2f", 0.5, 0.5, 0.25]], "relaxed_in": "r²SCAN", "before_relaxation": {"source": "a calculated one from the Alexandria database", "space_group": "P4_2/mmc", "cell": {"a": 4.191, "c": 6.111}, "sites": [["Pt", "2c", 0, 0.5, 0], ["Zn", "2e", 0, 0, 0.25], ["Ga", "2f", 0.5, 0.5, 0.25]]}}, "notes_on_the_results": {"notes": ["The relaxed crystal is itself among the listed phases, one from Alexandria.", "No lower state came from starting with parallel spins."]}, "run_times": {"relaxation_and_ground_state": ["The learned potential PET-MAD, first guess at the structure, which DFT may not use (6 atoms): 10 s on 4 vCPUs (Intel Xeon).", "Our DFT code, r²SCAN single point, 5 runs (6 atoms): from 6 s (96 k-points, spin-polarised) to 11 s (810 k-points) on 4 vCPUs (AMD EPYC), summing to 40 s.", "Our DFT code, r²SCAN relaxation (6 atoms, 392 k-points, 8 steps): 14 s on 4 vCPUs (AMD EPYC).", "Our DFT code, r²SCAN relaxation (6 atoms, 810 k-points, 6 steps): 8 s on 16 vCPUs (AMD EPYC).", "Our DFT code, r²SCAN single point with band energies (6 atoms, 490 k-points, bands at 207 k-points): 14 s on 4 vCPUs (AMD EPYC).", "Our DFT code, r²SCAN single point with density of states (6 atoms, 245 k-points, 1,960-point k-mesh for the density of states): 10 s on 4 vCPUs (AMD EPYC).", "Our DFT code, r²SCAN+SOC single point with density of states (6 atoms, 245 k-points, 1,960-point k-mesh for the density of states): 14 s on 16 vCPUs (AMD EPYC).", "Together these used 12 vCPU-minutes."]}}